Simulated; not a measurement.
{"formula": "Nb3Ni2", "space_group": "I4/mmm", "property": "orbital make-up of the electronic states", "method": {"name": "r²SCAN, with Löwdin's projections of the states", "program": "our DFT code", "known_error": "In our tests on 61 crystals, our DFT code and VASP agreed within 0.05 eV on a centre and 1 point on a share nine times in ten, but another choice of orbitals often changes a share by 10 to 60% of itself, and typically moves a centre by 0.1 eV, or by 0.3 for an early metal's d and 0.7 for a metal's p."}, "notes": ["Our DFT code projects the states on free atoms' orbitals, made orthogonal by Löwdin's method, and our own script averages over energy, so counts and shares are approximate.", "A shell's centre is the mean energy of the middle 80% of its filled states, over all its element's atoms, and its marks are the means around their 10% and 90% points. Its count includes its share of the bonds, so a formally empty shell has one too.", "Energies are from the Fermi level, and states are counted down to −12 eV, or −17 for Nb 4d. A shell may have gaps between its marks, so its centre is a mean and needn't be a level. Weight in a distant band can pull a mark far out, and the centre too.", "Densities of states are of both spins, and are converged to about 5%, except beside narrow peaks and in dips. Those at the Fermi level are averaged over about 0.1 eV, so beside a steep edge they take in its tail.", "The rest of the states lies in shells that aren't named, such as most elements' outer s, or in no orbital, as between the atoms. Most metals' empty p shells aren't projected on, so their neighbours' counts and shares take in part of that weight."], "caution": "The crystal's structure or ground state is in some doubt; see the notes after the results.", "structure": {"cell": {"a": 3.199, "c": 14.758}, "sites": [["Nb", "2a", 0, 0, 0], ["Nb", "4e", 0, 0, 0.3831], ["Ni", "4e", 0, 0, 0.2049]], "relaxed_in": "r²SCAN", "starting_structure": "a calculated one from the Open Quantum Materials Database"}, "values": {"filled_shells": {"Nb 4d": {"electrons_per_atom": 4.3, "centre_eV": -2.21, "lower_mark_eV": -4.0, "upper_mark_eV": -0.5}, "Ni 3d": {"electrons_per_atom": 8.8, "centre_eV": -2.09, "lower_mark_eV": -3.5, "upper_mark_eV": -0.9}}, "states_at_the_fermi_level_per_eV_per_atom": 0.85, "mean_states_per_eV_per_atom_in_ranges_from_the_fermi_level": {"−1.5 to 0 eV": 1.4, "−0.3 to 0 eV": 0.83, "0 to 0.3 eV": 1.01, "0 to 1.5 eV": 0.63}, "shares_at_the_fermi_level_percent": {"Nb 4d": 60, "Ni 3d": 24, "the rest": 15}, "states_at_the_fermi_level_per_eV_per_atom_of_its_element": {"Nb 4d": 0.86, "Ni 3d": 0.52}}, "ground_state": {"method": "r²SCAN", "program": "our DFT code", "energy_above_hull_meV_per_atom": 105, "magnetic_order": "none"}, "notes_on_the_results": {"notes": ["Within 1.5 eV of the Fermi level the density of states, per eV and atom and averaged over about 0.1 eV, is highest (2.53) at −1.20 eV. It stays above half of that from −2.23 to −0.93 eV, which reaches beyond those 1.5 eV. Within 1.5 eV of the Fermi level it is lowest (0.23) at +0.70 eV.", "The remaining notes are on the crystal's structure and ground state.", "Another structure of this formula, one built by analogy with a form of V₃Ni₂, in space group P2/m, lies 33 meV per atom below the crystal."]}, "run_times": {"this_property": ["Our DFT code, r²SCAN single point with density of states (5 atoms, 11×11×11 k-mesh, 21×21×21 k-mesh for the density of states): 21 s on 16 vCPUs (Intel Xeon)."]}}